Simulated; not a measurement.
{"formula": "Fe2AsS3", "space_group": "Pm", "property": "plasma frequency and Fermi velocity", "method": {"name": "r²SCAN", "program": "The DFT code and BoltzTraP2 26.3.1", "known_error": "In our tests on 28 metals, its plasma frequencies missed the measured ones by 13% in the median and were mostly too high, most of all in the magnets Fe and FeSn, at 1.7 and 2.6 times the measured."}, "notes": ["BoltzTraP2 interpolated the bands from 860 irreducible k-points. The sums over the Fermi surface are at 300 K, without spin–orbit coupling. The plasma frequency is Drude's, unscreened. All electrons are taken to have one mean free path λ, which isn't calculated. Correlations that make electrons heavier are left out.", "These are the figures of the magnetic order that is given, and can change much with that order.", "The remaining notes are on the crystal's structure and ground state.", "Without a U, r²SCAN can turn an insulating sulfide or selenide with moments into a metal, as r²SCAN did GaV₄S₈ in our tests, though most such metals had no gap in HSE06 either.", "r²SCAN can give a metal moments that are too large, or that the real one lacks, and can choose the wrong order."], "caution": "Some of these results are doubtful; see the notes after them.", "structure": {"cell": {"a": 4.624, "b": 3.323, "c": 5.554, "beta": 91.87}, "sites": [["Fe", "1a", 0, 0, 0], ["Fe", "1b", 0.4836, 0.5, 0.5127], ["As", "1a", 0.7996, 0, 0.3737], ["S", "1a", 0.1857, 0, 0.637], ["S", "1b", 0.2902, 0.5, 0.1315], ["S", "1b", 0.6986, 0.5, 0.8805]], "relaxed_in": "r²SCAN", "starting_structure": "a calculated one from the Materials Project"}, "values": {"plasma_frequency_eV": 1.08, "rms_fermi_velocity_1e5_m_per_s": 3.0, "resistivity_times_mean_free_path_1e-16_ohm_m2": 132, "lowest_plasma_frequency_eV": 0.59, "highest_plasma_frequency_eV": 1.52, "resistivity_times_mean_free_path_along_best_axis_1e-16_ohm_m2": 74.9, "resistivity_times_mean_free_path_along_worst_axis_1e-16_ohm_m2": 334}, "ground_state": {"method": "r²SCAN", "program": "dft", "energy_above_hull_meV_per_atom": 45, "magnetic_order": "antiferromagnetic"}, "notes_on_the_results": {"notes": ["The plasma frequency is 1.52 eV along b, 0.91 at 10° from [10−1] and 0.59 along [101], with a root mean square of 1.08. On their own k-mesh, these sums have 0.070 states per eV and atom at the Fermi level.", "The resistivity times λ is 74.9 × 10⁻¹⁶ Ω m² along b, 156 at 8° from [10−1] and 334 at 3° from [101], with a harmonic mean of 132.", "In this method it has few carriers, whose number rests on a slight overlap of the bands, so these figures are only rough."]}, "run_times": {"this_property": ["r²SCAN single point with band energies, 6 runs (12 atoms, 528 k-points, spin-polarised): from 32 s (bands at 121 k-points) to 52 s (bands at 320 k-points) on 16 vCPUs (AMD EPYC), summing to 4.3 min.", "BoltzTraP2, band interpolation and Boltzmann transport, 3 runs (12 atoms, 8 bands): from 3 s (121 irreducible k-points) to 5 s (860 irreducible k-points) on 4 vCPUs (AMD EPYC), summing to 11 s.", "Together these used 70 vCPU-minutes."]}}